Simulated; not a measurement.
{"material": "amorphous SiO₂/largely crystalline HfO₂ with an oxide layer of 75% Ga and 25% Mo", "family": "dipole layers between amorphous silica and largely crystalline hafnia", "design": {"dopant": "Mo", "codopant": "Ga", "share": 75}, "added_cations_1e14_per_cm2": {"Ga": 5.44, "Mo": 1.81}, "method": "Learned potentials made this structure. NEP89 quenched the two films, and PET-MAD relaxed them, and then, with every mass set to 25 u, melted the middle of the stack at 5000 K, held it at 3200 K for 4.5 ps, cooled it to 1400 K in 9 ps and then to 100 K, and relaxed it. r²SCAN at 500 eV (PAW, Γ point, dipole correction) then relaxed it for up to 12 steps, towards 0.12 eV/Å. Atoms tagged 0 stayed where the potentials put them, and those tagged 2 moved as one body. The undoped stacks' and crystalline oxides' values were calculated beforehand in the DFT code, with the same PAW files. A threshold shift is the vacuum step of a blank, which is the same stack with a layer of HfO₂, less this stack's.", "check_against_measurements": "This method missed its check: for six elements, differences between mean shifts were 0.32 V off, where 0.25 was allowed and predicting no change gives 0.44. That supports a large change's direction, and not its size. The other quantities are unchecked. No measured shift was compared for Ga. No measured shift was compared for Mo.", "limits": "There is no silicon channel, gate metal or fixed charge, and the layer was put at the interface by hand. The potentials have no explicit long-range electrostatics. PET-MAD's energies favour large dipoles more than r²SCAN's do, so it probably exaggerates differences between layers. The slab's free faces can set its gap. The melt's height is fixed by an assumed volume for each oxide, which the added thickness mostly repeats.", "note": "This is one small glass. Its step scatters from glass to glass by 0.6 to 1.2 V, depending on the layer, so only the mean of many is a prediction. A state's shares are as the DFT code divides it among the atoms, and another division would give other shares.", "zero_of_the_shifts": "The blank only adds HfO₂ to HfO₂, which should shift nothing, yet its vacuum step lies 0.26 ± 0.05 V from that of the stack with no layer, for an unknown cause. So the zero of these shifts is unsure by about that much, and those from the blank were mostly more negative than the measured ones.", "threshold_shift_of_all_cells_V": {"mean": 0.204, "standard_error": 0.068, "cells": 126, "mean_from_the_stack_with_no_layer": 0.467}, "r2SCAN": {"vacuum_step_hafnia_less_silica_eV": -0.876, "slab_gap_eV": 2.823, "highest_filled_state_shares": {"O": 0.94, "Si": 0.0, "Hf": 0.01, "Mo": 0.0, "Ga": 0.05}, "lowest_empty_state_shares": {"O": 0.4, "Si": 0.01, "Hf": 0.02, "Mo": 0.55, "Ga": 0.02}, "threshold_shift_V": -0.122, "largest_force_left_eV_per_angstrom": 0.072, "dopants": {"Ga": {"effective_coordination_number": 4.29, "oxygen_bond_angstrom": 1.887, "share_of_its_oxygens_on_Si": 0.05, "share_of_its_oxygens_on_Hf": 0.8}, "Mo": {"effective_coordination_number": 3.78, "oxygen_bond_angstrom": 1.762, "share_of_its_oxygens_on_Si": 0.25, "share_of_its_oxygens_on_Hf": 0.38}}, "Si_O_Si_bridges": 45, "oxygens_on_one_Si": 6, "O_O_bonds": 0}, "structure_from_the_learned_potentials": {"cell_angstrom": [10.5, 10.5, 29.0], "elements": "O O Si Si Si Si O Si O O O Si O O O O O O O O Si Si Si Si O O O O O O O Si O O O O O O Si O Si O O O Si Si Si Si O O Si Si Si O O O Si O O O O O O Si Si Si O O O O O O Hf O O O Hf O Hf O O Hf Hf O Hf O O O O Hf O Hf Hf O O O O O O O O O O O O O O O O Hf O O Hf Hf O Hf O O O O Hf Hf Hf O Hf Hf Hf Hf O O O O O O Hf O O O O Hf Hf O O Hf O O O O O Mo O Ga Ga O O Ga O Ga O O O Ga Ga O O Mo O", "tags": "01000011111001110101001001000010001001101101101111101111101100010011000011211122222122212221112211222121211111121222211212121221121122211211212111111111111111111111111", "positions_angstrom": [[1.488, 1.186, 6.851], [3.565, 1.359, 9.925], [5.208, 3.607, 6.195], [2.001, 6.512, 8.416], [0.108, 1.765, 7.545], [2.524, 10.424, 6.625], [9.44, 2.465, 11.042], [3.796, 9.886, 13.052], [3.207, 3.213, 11.876], [4.685, 9.484, 10.023], [8.025, 4.527, 11.559], [10.142, 4.735, 7.845], [2.964, 9.984, 8.144], [9.246, 6.71, 12.915], [6.209, 2.474, 12.197], [6.688, 7.824, 17.921], [0.076, 7.246, 5.052], [9.098, 4.408, 13.905], [6.92, 10.474, 6.064], [5.31, 9.462, 12.653], [5.449, 0.636, 6.398], [6.545, 5.991, 6.337], [4.805, 6.106, 11.303], [3.738, 6.014, 6.06], [5.057, 3.62, 7.811], [9.604, 0.032, 10.166], [7.717, 6.801, 5.581], [5.443, 2.107, 5.718], [2.614, 6.814, 5.227], [1.752, 9.341, 5.693], [2.29, 7.322, 9.791], [5.653, 4.68, 8.875], [9.348, 0.839, 7.036], [1.266, 7.563, 7.42], [9.082, 8.152, 10.639], [9.539, 5.99, 7.025], [3.376, 6.123, 7.645], [5.805, 7.385, 11.168], [9.342, 4.058, 10.749], [9.103, 8.836, 6.166], [5.744, 9.012, 11.154], [0.491, 1.87, 9.079], [10.342, 3.314, 7.065], [1.305, 1.236, 11.391], [6.597, 3.816, 11.443], [9.23, 7.217, 5.981], [2.861, 1.744, 11.338], [10.149, 5.367, 13.063], [4.61, 5.469, 9.83], [9.248, 4.424, 9.18], [10.457, 1.352, 10.495], [4.172, 0.146, 9.023], [2.342, 7.642, 11.388], [0.021, 4.786, 11.582], [0.974, 5.453, 13.92], [0.829, 7.585, 11.874], [9.792, 7.998, 12.109], [7.96, 9.428, 8.261], [3.672, 0.985, 12.59], [7.121, 9.738, 10.757], [6.523, 4.466, 5.769], [3.907, 4.44, 5.632], [3.986, 0.092, 5.878], [8.432, 9.454, 9.866], [1.427, 7.761, 5.803], [8.323, 10.082, 6.834], [6.46, 3.69, 9.844], [3.401, 6.544, 11.964], [5.176, 6.732, 5.87], [1.083, 5.178, 8.456], [6.45, 5.825, 7.987], [5.37, 0.556, 8.017], [7.458, 1.572, 19.827], [3.809, 6.02, 18.418], [7.476, 4.222, 22.126], [2.516, 4.958, 16.535], [2.783, 1.02, 15.747], [1.691, 7.919, 17.577], [7.477, 8.002, 23.505], [0.482, 6.756, 21.924], [3.977, 4.227, 22.136], [5.727, 5.338, 22.41], [3.975, 8.005, 23.511], [4.423, 2.157, 15.314], [5.727, 0.094, 22.418], [0.477, 4.226, 22.136], [9.226, 1.457, 23.898], [0.51, 3.036, 18.265], [2.226, 1.461, 23.905], [3.976, 2.757, 23.529], [5.727, 1.459, 23.896], [5.877, 4.289, 18.748], [9.253, 4.214, 18.629], [9.245, 2.826, 20.09], [2.227, 9.154, 23.942], [2.227, 3.906, 23.949], [2.287, 0.356, 20.268], [4.033, 3.32, 18.086], [9.223, 3.902, 23.947], [0.48, 9.48, 22.126], [3.969, 1.508, 21.942], [9.298, 8.084, 19.339], [2.225, 6.711, 23.889], [0.375, 0.041, 18.401], [7.475, 1.504, 21.94], [2.279, 2.855, 20.018], [9.286, 5.652, 20.307], [5.707, 5.651, 20.261], [3.821, 4.487, 14.387], [4.627, 2.952, 13.355], [5.6, 0.369, 20.115], [3.965, 6.756, 21.925], [7.542, 6.97, 19.766], [0.479, 8.004, 23.51], [5.729, 9.15, 23.937], [2.227, 0.1, 22.423], [7.477, 9.476, 22.119], [2.106, 5.543, 20.29], [7.588, 5.47, 18.479], [3.975, 9.481, 22.126], [2.228, 9.563, 18.604], [0.477, 2.757, 23.53], [3.92, 1.735, 19.709], [9.228, 6.707, 23.877], [0.44, 1.634, 19.798], [9.227, 5.337, 22.409], [2.226, 5.344, 22.414], [4.089, 7.274, 19.942], [6.534, 3.589, 14.563], [5.73, 3.903, 23.948], [9.232, 9.192, 16.458], [3.125, 0.768, 17.742], [5.725, 6.71, 23.876], [0.478, 1.509, 21.943], [7.477, 2.755, 23.526], [7.416, 2.972, 18.388], [9.205, 0.354, 20.286], [9.226, 9.147, 23.935], [8.761, 4.103, 16.524], [2.125, 4.351, 18.623], [9.228, 0.094, 22.419], [2.824, 9.069, 12.024], [7.475, 6.75, 21.922], [0.519, 6.906, 19.789], [2.16, 8.148, 20.128], [0.755, 7.815, 15.069], [5.602, 2.828, 20.124], [4.388, 7.368, 15.868], [0.406, 5.541, 18.332], [10.313, 9.201, 15.034], [7.364, 6.366, 15.298], [5.968, 9.398, 18.866], [9.19, 9.705, 18.407], [0.905, 0.036, 15.375], [5.758, 4.893, 16.725], [2.994, 6.842, 16.856], [5.522, 4.889, 12.151], [5.962, 6.845, 16.536], [7.48, 10.475, 18.417], [5.94, 8.171, 20.31], [1.762, 2.567, 15.136], [1.984, 4.322, 14.809], [4.282, 3.924, 16.172], [3.445, 9.982, 14.599], [4.169, 8.914, 18.614], [7.799, 4.638, 15.16], [9.663, 9.233, 13.205]]}, "structure_after_r2SCAN": {"cell_angstrom": [10.5, 10.5, 29.0], "elements": "O O Si Si Si Si O Si O O O Si O O O O O O O O Si Si Si Si O O O O O O O Si O O O O O O Si O Si O O O Si Si Si Si O O Si Si Si O O O Si O O O O O O Si Si Si O O O O O O Hf O O O Hf O Hf O O Hf Hf O Hf O O O O Hf O Hf Hf O O O O O O O O O O O O O O O O Hf O O Hf Hf O Hf O O O O Hf Hf Hf O Hf Hf Hf Hf O O O O O O Hf O O O O Hf Hf O O Hf O O O O O Mo O Ga Ga O O Ga O Ga O O O Ga Ga O O Mo O", "tags": "01000011111001110101001001000010001001101101101111101111101100010011000011211122222122212221112211222121211111121222211212121221121122211211212111111111111111111111111", "positions_angstrom": [[1.488, 1.186, 6.851], [3.543, 1.336, 9.93], [5.208, 3.607, 6.195], [2.001, 6.512, 8.416], [0.108, 1.765, 7.545], [2.524, 10.424, 6.625], [9.355, 2.334, 10.971], [3.752, 9.751, 13.004], [3.163, 3.107, 11.93], [4.702, 9.477, 10.004], [8.002, 4.378, 11.592], [10.142, 4.735, 7.845], [2.964, 9.984, 8.144], [9.194, 6.496, 12.837], [6.104, 2.364, 12.087], [6.467, 7.403, 17.955], [0.076, 7.246, 5.052], [9.129, 4.197, 13.932], [6.92, 10.474, 6.064], [5.283, 9.381, 12.63], [5.449, 0.636, 6.398], [6.545, 5.991, 6.337], [4.776, 6.042, 11.31], [3.738, 6.014, 6.06], [5.057, 3.62, 7.811], [9.641, -0.1, 10.16], [7.717, 6.801, 5.581], [5.443, 2.107, 5.718], [2.614, 6.814, 5.227], [1.752, 9.341, 5.693], [2.254, 7.288, 9.799], [5.653, 4.68, 8.875], [9.348, 0.839, 7.036], [1.266, 7.563, 7.42], [9.055, 8.014, 10.59], [9.539, 5.99, 7.025], [3.376, 6.123, 7.645], [5.762, 7.328, 11.142], [9.291, 3.938, 10.724], [9.103, 8.836, 6.166], [5.735, 8.952, 11.13], [0.475, 1.823, 9.081], [10.342, 3.314, 7.065], [1.264, 1.16, 11.387], [6.542, 3.74, 11.431], [9.23, 7.217, 5.981], [2.817, 1.665, 11.344], [10.127, 5.181, 13.045], [4.579, 5.422, 9.828], [9.24, 4.397, 9.176], [10.43, 1.256, 10.474], [4.172, 0.146, 9.023], [2.288, 7.543, 11.399], [0.001, 4.599, 11.565], [0.981, 5.27, 13.862], [0.779, 7.491, 11.906], [9.711, 7.831, 12.088], [7.96, 9.428, 8.261], [3.615, 0.85, 12.572], [7.139, 9.646, 10.769], [6.523, 4.466, 5.769], [3.907, 4.44, 5.632], [3.986, 0.092, 5.878], [8.437, 9.362, 9.861], [1.427, 7.761, 5.803], [8.323, 10.082, 6.834], [6.477, 3.694, 9.82], [3.362, 6.458, 11.966], [5.176, 6.732, 5.87], [1.083, 5.178, 8.456], [6.45, 5.825, 7.987], [5.37, 0.556, 8.017], [7.212, 1.143, 19.828], [3.522, 5.659, 18.374], [7.226, 3.761, 22.118], [2.326, 4.572, 16.484], [2.626, 0.705, 15.704], [1.64, 7.7, 17.216], [7.227, 7.542, 23.496], [0.232, 6.295, 21.915], [3.727, 3.767, 22.127], [5.478, 4.878, 22.401], [3.725, 7.545, 23.502], [4.292, 1.859, 15.307], [5.477, -0.366, 22.409], [0.227, 3.766, 22.127], [8.977, 0.996, 23.889], [0.294, 2.63, 18.265], [1.976, 1.001, 23.896], [3.727, 2.297, 23.52], [5.477, 0.998, 23.887], [5.681, 3.842, 18.728], [9.034, 3.764, 18.632], [9.023, 2.371, 20.082], [1.977, 8.693, 23.933], [1.977, 3.446, 23.94], [2.059, -0.075, 20.242], [3.817, 2.948, 18.073], [8.973, 3.441, 23.938], [0.23, 9.02, 22.117], [3.719, 1.048, 21.934], [9.055, 7.647, 19.319], [1.975, 6.251, 23.88], [0.142, -0.366, 18.397], [7.225, 1.043, 21.932], [2.061, 2.442, 19.99], [9.035, 5.187, 20.303], [5.453, 5.204, 20.225], [3.731, 4.215, 14.384], [4.594, 2.724, 13.388], [5.355, -0.081, 20.147], [3.715, 6.296, 21.916], [7.283, 6.527, 19.762], [0.229, 7.543, 23.501], [5.479, 8.689, 23.928], [1.977, -0.361, 22.414], [7.227, 9.016, 22.11], [1.879, 5.113, 20.287], [7.378, 5.038, 18.463], [3.725, 9.02, 22.117], [1.998, 9.156, 18.479], [0.227, 2.296, 23.521], [3.677, 1.293, 19.709], [8.978, 6.246, 23.869], [0.241, 1.208, 19.79], [8.977, 4.877, 22.401], [1.976, 4.883, 22.405], [3.813, 6.851, 19.933], [6.488, 3.313, 14.475], [5.48, 3.443, 23.939], [8.914, 9.04, 16.439], [2.919, 0.396, 17.702], [5.475, 6.249, 23.867], [0.229, 1.048, 21.934], [7.227, 2.294, 23.517], [7.22, 2.536, 18.378], [8.971, -0.109, 20.27], [8.976, 8.686, 23.926], [8.597, 3.64, 16.508], [1.91, 3.966, 18.6], [8.978, -0.367, 22.41], [2.786, 8.987, 11.946], [7.225, 6.29, 21.913], [0.226, 6.447, 19.834], [1.842, 7.702, 19.952], [0.197, 7.444, 15.093], [5.385, 2.373, 20.097], [4.304, 6.943, 15.794], [0.19, 5.162, 18.311], [10.017, 8.967, 15.048], [7.303, 6.009, 15.361], [5.722, 8.966, 18.892], [8.944, 9.324, 18.474], [0.802, -0.367, 15.392], [5.588, 4.497, 16.727], [2.87, 6.465, 16.749], [5.514, 4.841, 12.144], [5.835, 6.424, 16.54], [7.214, 10.052, 18.453], [5.685, 7.719, 20.324], [1.639, 2.246, 15.016], [1.881, 4.008, 14.707], [4.086, 3.585, 16.184], [3.374, 9.747, 14.539], [3.936, 8.512, 18.639], [7.764, 4.311, 15.135], [9.46, 9.043, 13.182]]}, "run_times": ["melt and quench of 2 cells with the learned potential PET-MAD, 64 runs (167 atoms): 2,276 to 6,122 s each on 4 vCPUs (AMD EPYC, Intel Xeon).", "r²SCAN relaxation, 128 runs (167 atoms): 87 to 890 s each on 16 vCPUs (AMD EPYC, Intel Xeon).", "HSE06 single point, 4 runs (167 atoms): 673 to 1,024 s each on 16 vCPUs (AMD EPYC, Intel Xeon)."]}